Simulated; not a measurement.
{"fragment": "CH3CH2C(O)CHCHCHCH", "formula": "C7H9O", "face": "Co(0001)", "about": "Part of a network of reactions for the thermal atomic layer deposition of Co on itself. The slab was cut from the crystal at rev-vdW-DF2's lattice (a = 2.478, c = 4.003 Å), and is 6.0 Å thick, with its lowest 50% of atoms held. It's a magnet in rev-vdW-DF2, with up to 1.7 μB on an atom, and the learned potentials that proposed its structures take no spin. In rev-vdW-DF2's tests of this slab with Cl, CO and an adatom, a finer k-mesh than the energies' moved an energy of adsorption by up to 0.02 eV (1.2%), a wider cell (where the site was the same) by 0.01 eV (0.7%), and more held layers by 0.02 eV (0.9%), where the percentages are of those energies' mean size. r²SCAN+rVV10 makes the clean slab a stronger magnet than rev-vdW-DF2 does (1.80 μB an atom against 1.67), and can stand apart on it: counted from CH₄ and H₂, it puts a C atom 0.67 eV higher, against at most 0.13 on the pure metals without spin.", "method": "Plane-wave PAW DFT. rev-vdW-DF2 made the structures and vibrations, from starts that learned potentials proposed, and r²SCAN+rVV10, optB88-vdW and RPBE are single points on those structures. optB88-vdW is close kin to rev-vdW-DF2, so their agreement shows little, and RPBE has no dispersion, so it binds large fragments too weakly. A star marks what is adsorbed. Each fragment is alone in its cell on a clean face, where a film that grows is crowded and rough. Energies are electronic, with no zero-point energy unless they say so. The slab is Co64, with its lowest 32 atoms held, in a cell of 0.85 nm² by 25 Å, with a dipole correction. Its k-mesh is 2×2 shifted for structures and 3×3 shifted for energies, which are extrapolated from a Gaussian smearing of 0.2 eV. Each energy had a search for lower electronic states. rev-vdW-DF2's also tested for a magnet, and the other methods have spin only where it found one. Free molecules and solids were relaxed in rev-vdW-DF2 too, in cells and meshes of their own, and each method has one cutoff for them and the slab. Atoms count as bonded within 1.22 times the sum of their covalent radii plus 0.1 Å, and hollows of different stacking aren't told apart. Wavenumbers are with the slab held still, so by the reduced mass the stretch of a bond to one of its atoms is too low, by up to about half where that atom is much the lighter.", "search": "The learned potential PET-MAD relaxed 112 starts, which were made by docking it at random sites. It then tried 96 changes to the lowest. Another learned potential relaxed 144 more starts. DFT relaxed 5 of the proposed structures.", "known_errors": ["Against 9 binding energies of H, O and small molecules on Ru, Rh and Ir, derived from measurements, the mean absolute error was 0.33 eV (29% of the mean size) in rev-vdW-DF2, 0.49 (43%) in r²SCAN+rVV10, 0.33 (29%) in optB88-vdW and 0.29 (25%) in RPBE. In rev-vdW-DF2, all of them were too strong. RPBE's error is mostly that of NH₃ and two alkanes, which it binds too weakly or not at all. In rev-vdW-DF2, 7 differences between them of over 0.2 eV (0.61 on average) were 25% off, and 100% had the right sign. So rev-vdW-DF2 missed our pass mark (0.2 eV and 25%, with differences under 50% off and 85% right in sign). Trends between faces are barely tested. No measured case had a halogen, a precursor or a large ligand, or was on Mo or a compound.", "A random 75 early fragments were searched again, about three times as hard and from another seed. In rev-vdW-DF2 that found a state over 0.1 eV lower (3% of a mean formation energy) in 6 of them, by at most 0.8 eV. The larger ones among them had had about 50 to 65 starts on PET-MAD, where later ones have 112."], "first_starts_that_became_something_else_on_PET-MAD": {"CH3CH2C(O)CHCHCCH* + H*": 3, "CH3CHC(O)CHCHCHCH* + H*": 2, "CH3CH2C(O)CHCCCH* + 2 H*": 1, "CH3CH2C(O)CHCCHCH* + H*": 1}, "formation_energy_eV": {"reaction": "7 CH4(g) + H2O(g) → CH3CH2C(O)CHCHCHCH* + 10.5 H2(g)", "rev-vdW-DF2": 5.81, "r²SCAN+rVV10": 6.74, "optB88-vdW": 5.86, "RPBE": 9.03, "range": "3.22 eV, 47% of their mean size (0.93 eV without RPBE)", "signs": "agree"}, "in_rev-vdW-DF2": {"bonded": "C to 3 Co; C to 1 Co (×4); O to 2 Co", "bonds_to_the_slab_Å": {"C1–Co(s)": [1.92, 2.03, 2.12], "C3–Co(s)": [2.09], "C5–Co(s)": [2.06], "C7–Co(s)": [2.1], "C9–Co(s)": [2.05], "O10–Co(s)": [2.01, 2.15]}, "own_bonds_Å": {"C1–C3": 1.43, "C3–C5": 1.46, "C5–C7": 1.45, "C7–C9": 1.46, "C9–O10": 1.35, "C9–C11": 1.51, "C11–C14": 1.52}, "bader_charge_e": -1.18, "bader_charges_e": {"C1": -0.44, "C3": -0.09, "C5": -0.13, "C7": -0.14, "C9": 0.48, "O10": -1.08, "C11": 0.06, "C14": 0.02}, "work_function_eV": {"clean": 5.21, "with_it": 4.05}, "d_band_centre_of_the_bonded_atoms_when_clean_eV": -1.39, "moment_of_the_cell_μB": {"clean": 106.89, "with_it": 104.58}, "largest_move_of_a_slab_atom_Å": 0.08, "wavenumbers_cm-1": "75 88 112 129 163 206 232 252 263 306 321 359 397 457 470 527 555 612 697 750 793 809 836 872 934 964 1030 1045 1067 1120 1148 1192 1198 1236 1274 1310 1343 1362 1374 1404 1429 1445 2673 2880 2891 2934 2968 2980 2984 2994 3013", "poses_and_their_eV_above_it_on_the_structures_mesh": [["C to 3 Co; C to 1 Co (×4); O to 2 Co", 0.0], ["C to 3 Co; C to 1 Co (×4); O to 2 Co", 0.02], ["C to 3 Co; C to 1 Co (×3); C to 2 Co; O to 2 Co", 0.15], ["C to 3 Co; C to 1 Co (×3); C to 2 Co; O to 2 Co", 0.18]], "structure_Å": "C1 0.00 0.00 1.44; H2 -0.86 -0.51 1.96; C3 0.39 1.23 2.05; H4 -0.28 1.71 2.78; C5 1.74 1.80 1.96; H6 1.84 2.84 2.32; C7 2.95 1.01 1.94; H8 2.86 -0.03 2.28; C9 4.29 1.59 2.04; O10 4.48 2.86 1.61; C11 5.29 1.13 3.08; H12 6.28 1.47 2.75; H13 5.05 1.70 4.00; C14 5.30 -0.37 3.39; H15 6.09 -0.59 4.12; H16 5.51 -0.96 2.48; H17 4.35 -0.71 3.81; Co(s) 1.05 -0.76 0.02; Co(s) -0.22 1.47 0.06; Co(s) -1.44 -0.70 0.04; Co(s) 2.28 1.43 0.00; Co(s) 4.79 1.39 0.06; Co(s) 3.51 3.63 0.03"}, "run_times": ["a search for a fragment's poses with the learned potential PET-MAD (81 atoms): 900 s on 16 vCPUs (AMD EPYC).", "relaxations with a learned potential, and not DFT (81 atoms): 29 s on one shared H100.", "rev-vdW-DF2 relaxation of a slab, 6 runs (64 to 81 atoms): 82 to 889 s each on 16 vCPUs (AMD EPYC, Intel Xeon).", "rev-vdW-DF2 single point on a slab, with a search for lower electronic states, 3 runs (64 to 81 atoms): 125 to 431 s each on 16 vCPUs (AMD EPYC, Intel Xeon).", "r²SCAN+rVV10 single point on a slab, with a search for lower electronic states, 2 runs (64 to 81 atoms): 301 to 381 s each on 16 vCPUs (AMD EPYC).", "optB88-vdW single point on a slab, with a search for lower electronic states, 2 runs (64 to 81 atoms): 136 to 171 s each on 16 vCPUs (AMD EPYC).", "RPBE single point on a slab, with a search for lower electronic states, 2 runs (64 to 81 atoms): 103 to 166 s each on 16 vCPUs (AMD EPYC).", "rev-vdW-DF2 force constants of an adsorbate by finite differences in the DFT code, 3 runs (81 atoms): 680 to 980 s each on 16 vCPUs (AMD EPYC, Intel Xeon)."]}